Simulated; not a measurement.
{"formula": "KTeOF3", "space_group": "P2_1", "property": "surface energy and band edges", "of": {"face": "(2 0 -1)", "termination": "half a plane of F, with K at 0.99 Å, Te at 1.19 Å, half a plane of F at 1.76 Å and O2F2 at 2.40 Å beneath it as cut"}, "method": {"name": "r²SCAN on a slab, with HSE06 for the band edges that are marked so", "program": "dft", "known_error": "In our tests on ten faces, ionisation energies were on average 0.4 eV off in HSE06 and 0.8 in r²SCAN, and up to 1.1 and 1.7 too low (MgO), and seven faces' affinities 0.3 and 0.4 eV off on average, and up to 0.9 and 1.2; the surface energy is untested."}, "notes": ["The band edges are the crystal's own, and leave out the face's states in the gap.", "The cut isn't flat, but goes round some atoms.", "The cut breaks 7.9 K–F (2.64 to 2.75 Å) bonds per nm², for the two new faces together.", "The slab is bare and stoichiometric. A learned potential (PET-OMat) chose its cut and starting positions, from which r²SCAN relaxed it, with its middle held. A reconstruction may have been missed.", "The values leave out spin–orbit coupling.", "The remaining notes are on the crystal's structure and ground state.", "The gap of a halide in r²SCAN is typically 25 to 35% too narrow, by our tests."], "caution": "Some of these results are doubtful; see the notes after them.", "values": {"surface_energy_J_per_m2": 0.13, "ionisation_energy_eV": 7.22, "electron_affinity_eV": 2.3, "ionisation_energy_hse06_eV": 7.93, "electron_affinity_hse06_eV": 2.01, "gap_at_face_eV": 4.55, "filled_surface_states_above_valence_top_eV": 0.15, "empty_surface_states_below_conduction_bottom_eV": 0.22, "tensile_surface_stress_averaged_over_directions_N_per_m": 0.0, "outer_atoms_move_out_from_slab_middle_A": {"F": 0.09}}, "structure": {"cell": {"a": 6.239, "b": 4.731, "c": 7.937, "beta": 100.34}, "sites": [["K", "2a", 0.1469, 0, 0.3308], ["Te", "2a", 0.3478, -0.0466, 0.7997], ["O", "2a", 0.0852, 0.0188, 0.671], ["F", "2a", 0.249, 0.0327, 1.0221], ["F", "2a", 0.286, 0.5725, 0.8617], ["F", "2a", 0.5544, 0.243, 0.3959]], "relaxed_in": "r²SCAN", "starting_structure": "a calculated one from the Materials Project", "slab": {"atoms": 72, "thickness_A": 18.3, "surface_cell": {"a": 4.73, "b": 15.98, "gamma": 90.0}}}, "ground_state": {"method": "r²SCAN", "program": "dft", "energy_above_hull_meV_per_atom": 84, "magnetic_order": "none"}, "notes_on_the_results": {"notes": ["The face is weakly bound and r²SCAN lacks long-range dispersion forces, so its surface energy may be too low.", "The remaining notes are on the crystal's structure and ground state.", "The crystal's relaxation moved far from the starting structure.", "The crystal lies 84 meV per atom above another structure of this formula, a measured one (COD 1536507) in space group P4_2/n."]}, "run_times": {"this_property": ["The learned potential PET-OMat, first guess at the structure, which DFT may not use (12 atoms): 10 s on 4 vCPUs (AMD EPYC).", "The learned potential PET-OMat, screening and relaxations of candidate slabs, 3 runs (at most 128 atoms): from 2.6 min (1 face) to 11 min (13 faces) on 16 vCPUs, summing to 17 min.", "r²SCAN relaxation in a fixed cell, 2 runs (8 k-points, cell with vacuum): 1.7 min (72 atoms, 9 steps) and 2.0 min (48 atoms, 10 steps) on 16 vCPUs (Intel Xeon).", "r²SCAN single point, 6 runs: from 39 s (48 atoms, 10 k-points, cell with vacuum) to 7.1 min (60 atoms, 63 k-points, cell with vacuum) on 16 vCPUs (Intel Xeon), summing to 14 min.", "r²SCAN single point, 4 runs: from 18 s (12 atoms, 72 k-points) to 43 s (48 atoms, 3 k-points, cell with vacuum) on 4 vCPUs (Intel Xeon), summing to 1.9 min.", "r²SCAN single point with band energies (72 atoms, 10 k-points, bands at 18 k-points, cell with vacuum): 2.3 min on 16 vCPUs (Intel Xeon).", "r²SCAN single point with band energies, 2 runs (12 atoms, bands at 1 k-point): 11 s (24 k-points) and 13 s (36 k-points) on 4 vCPUs (Intel Xeon).", "HSE06 single point with band energies (12 atoms, 24 k-points, bands at 3 k-points): 38 s on 16 vCPUs (Intel Xeon).", "HSE06 single point (48 atoms, 3 k-points, cell with vacuum): 3.7 min on 16 vCPUs (Intel Xeon).", "Together these used 11 vCPU-hours.", "These runs were for 3 cuts of its faces together."]}}